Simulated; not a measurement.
{"formula": "C17H7BrMnNO4", "space_group": "P-1", "property": "electric field gradients and quadrupole couplings", "method": {"name": "r²SCAN+rVV10", "program": "dft", "known_error": "In our tests on 74 crystals, 83 quadrupole couplings of various elements lay typically 10% from the measured ones, and within 25% four times in five, though small ones can be far off."}, "notes": ["The gradients are for atoms at rest. Vzz is the tensor's principal value of largest size. A coupling is the size of eQVzz/h, for the isotope's tabulated quadrupole moment Q (Stone, IAEA, INDC(NDS)-0833, 2021). A site's number counts its element's sites in the structure's order.", "Our tests had no ²H, and no ¹⁴N in a molecule. Where water or a CH₃, NH₃ or NH₄ group turns, a measured coupling is an average, and can be far smaller.", "The remaining notes are on the crystal's structure and ground state.", "In a crystal of molecules, the gap in r²SCAN+rVV10 was typically 35 to 45% narrower than by G₀W₀ in our tests."], "caution": "Some of these results are doubtful; see the notes after them.", "structure": {"cell": {"a": 6.39, "b": 10.763, "c": 11.003, "alpha": 93.27, "beta": 103.73, "gamma": 100.02}, "sites": [["N", "2i", 0.0714, 0.2563, 0.3026], ["H", "2i", 0.1274, 0.1007, 0.0298], ["H", "2i", 0.2511, 0.9083, 0.1097], ["H", "2i", 0.3162, 0.9767, 0.4454], ["H", "2i", 0.3721, 0.3696, 0.3847], ["H", "2i", 0.3781, 0.3065, 0.0685], ["H", "2i", 0.4413, 0.1925, 0.7743], ["H", "2i", 0.4598, 0.8026, 0.5206], ["Mn", "2i", 0.0895, 0.6067, 0.7803], ["C", "2i", 0.0284, 0.0334, 0.336], ["C", "2i", 0.0549, 0.8617, 0.7138], ["C", "2i", 0.0668, 0.6571, 0.9373], ["C", "2i", 0.1209, 0.0861, 0.6901], ["C", "2i", 0.1622, 0.5119, 0.2603], ["C", "2i", 0.1759, 0.5785, 0.6367], ["C", "2i", 0.2477, 0.0551, 0.4059], ["C", "2i", 0.256, 0.4981, 0.8465], ["C", "2i", 0.2777, 0.2742, 0.3709], ["C", "2i", 0.2759, 0.873, 0.7829], ["C", "2i", 0.2958, 0.1069, 0.0834], ["C", "2i", 0.3339, 0.1, 0.7566], ["C", "2i", 0.3435, 0.7619, 0.8263], ["C", "2i", 0.3714, 0.176, 0.4242], ["C", "2i", 0.3634, 0.999, 0.1271], ["C", "2i", 0.418, 0.993, 0.8044], ["C", "2i", 0.4399, 0.2253, 0.1061], ["O", "2i", 0.0678, 0.6889, 0.0387], ["O", "2i", 0.2418, 0.5609, 0.5501], ["O", "2i", 0.3241, 0.585, 0.285], ["O", "2i", 0.367, 0.4287, 0.8854], ["Br", "2i", 0.0138, 0.2304, 0.6288]], "relaxed_in": "r²SCAN+rVV10", "starting_structure": "a measured one from the Crystallography Open Database"}, "values": {"sites": {"N": {"Vzz_1e21_V_per_m2": -4.51, "asymmetry": 0.09, "isotope": "14N", "quadrupole_coupling_size_MHz": 2.23, "highest_NQR_line_MHz": 1.72}, "H1": {"Vzz_1e21_V_per_m2": 2.88, "asymmetry": 0.06, "isotope": "2H", "quadrupole_coupling_size_MHz": 0.199, "highest_NQR_line_MHz": 0.153}, "H2": {"Vzz_1e21_V_per_m2": 2.88, "asymmetry": 0.08, "isotope": "2H", "quadrupole_coupling_size_MHz": 0.199, "highest_NQR_line_MHz": 0.153}, "H3": {"Vzz_1e21_V_per_m2": 2.89, "asymmetry": 0.06, "isotope": "2H", "quadrupole_coupling_size_MHz": 0.2, "highest_NQR_line_MHz": 0.153}, "H4": {"Vzz_1e21_V_per_m2": 2.85, "asymmetry": 0.08, "isotope": "2H", "quadrupole_coupling_size_MHz": 0.197, "highest_NQR_line_MHz": 0.152}, "H5": {"Vzz_1e21_V_per_m2": 2.88, "asymmetry": 0.07, "isotope": "2H", "quadrupole_coupling_size_MHz": 0.199, "highest_NQR_line_MHz": 0.153}, "H6": {"Vzz_1e21_V_per_m2": 2.81, "asymmetry": 0.07, "isotope": "2H", "quadrupole_coupling_size_MHz": 0.194, "highest_NQR_line_MHz": 0.149}, "H7": {"Vzz_1e21_V_per_m2": 2.87, "asymmetry": 0.08, "isotope": "2H", "quadrupole_coupling_size_MHz": 0.198, "highest_NQR_line_MHz": 0.152}, "Mn": {"Vzz_1e21_V_per_m2": 5.66, "asymmetry": 0.77, "isotope": "55Mn", "quadrupole_coupling_size_MHz": 45.2, "highest_NQR_line_MHz": 12.4}, "C1": {"Vzz_1e21_V_per_m2": 2.12, "asymmetry": 0.41}, "C2": {"Vzz_1e21_V_per_m2": -2.62, "asymmetry": 0.8}, "C3": {"Vzz_1e21_V_per_m2": -7.06, "asymmetry": 0.02}, "C4": {"Vzz_1e21_V_per_m2": -3.1, "asymmetry": 0.93}, "C5": {"Vzz_1e21_V_per_m2": -6.76, "asymmetry": 0.03}, "C6": {"Vzz_1e21_V_per_m2": -7.04, "asymmetry": 0.07}, "C7": {"Vzz_1e21_V_per_m2": 3.51, "asymmetry": 0.19}, "C8": {"Vzz_1e21_V_per_m2": -6.52, "asymmetry": 0.09}, "C9": {"Vzz_1e21_V_per_m2": 3.03, "asymmetry": 0.84}, "C10": {"Vzz_1e21_V_per_m2": 2.27, "asymmetry": 0.27}, "C11": {"Vzz_1e21_V_per_m2": 3.12, "asymmetry": 0.2}, "C12": {"Vzz_1e21_V_per_m2": 2.66, "asymmetry": 0.13}, "C13": {"Vzz_1e21_V_per_m2": 3.83, "asymmetry": 0.22}, "C14": {"Vzz_1e21_V_per_m2": 2.71, "asymmetry": 0.12}, "C15": {"Vzz_1e21_V_per_m2": 2.53, "asymmetry": 0.26}, "C16": {"Vzz_1e21_V_per_m2": 2.82, "asymmetry": 0.28}, "C17": {"Vzz_1e21_V_per_m2": 2.76, "asymmetry": 0.17}, "O1": {"Vzz_1e21_V_per_m2": -1.57, "asymmetry": 0.96, "isotope": "17O", "quadrupole_coupling_size_MHz": 0.97, "highest_NQR_line_MHz": 0.258}, "O2": {"Vzz_1e21_V_per_m2": 1.54, "asymmetry": 0.65, "isotope": "17O", "quadrupole_coupling_size_MHz": 0.956, "highest_NQR_line_MHz": 0.268}, "O3": {"Vzz_1e21_V_per_m2": -1.26, "asymmetry": 0.31, "isotope": "17O", "quadrupole_coupling_size_MHz": 0.781, "highest_NQR_line_MHz": 0.23}, "O4": {"Vzz_1e21_V_per_m2": 0.78, "asymmetry": 0.52, "isotope": "17O", "quadrupole_coupling_size_MHz": 0.484, "highest_NQR_line_MHz": 0.138}, "Br": {"Vzz_1e21_V_per_m2": 74.7, "asymmetry": 0.08, "Vzz_axis": "towards a neighbouring C", "isotope": "79Br", "quadrupole_coupling_size_MHz": 557, "highest_NQR_line_MHz": 279}}}, "ground_state": {"method": "r²SCAN+rVV10", "program": "dft", "energy_above_hull_meV_per_atom": 338, "magnetic_order": "none"}, "notes_on_the_results": {"notes": ["By Löwdin's projections, Br's p orbital along the axis of Vzz holds 1.20 electrons, and the two across it 1.94 each on average. These counts move charge from anions to cations, so they compare only between sites with like neighbours, and to about 0.03 electron. In our tests such counts followed large changes of a gradient, but not always those of about 10%.", "Where the asymmetry is near 1, Vzz's sign and axis say little."]}, "run_times": {"this_property": ["r²SCAN+rVV10 single point with electric field gradients (62 atoms, 72 k-points): 71 s on 16 vCPUs (Intel Xeon).", "r²SCAN+rVV10 single point (62 atoms, 72 k-points): 1.7 min on 16 vCPUs (Intel Xeon).", "Together these used 46 vCPU-minutes."]}}